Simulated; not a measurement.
{"title": "A matched pair for the selective deposition of Ru: Ru(C₆H₆)(chd), with Hacac as the inhibitor, on Ru(0001) and on SiOCH", "precursor": "Ru(C₆H₆)(chd) [(benzene)(1,3-cyclohexadiene)ruthenium]", "inhibitor": "Hacac [acetylacetone (enol)]", "co-reactant": "H₂ [hydrogen]", "series": ["Selective deposition: each precursor, after Hacac [acetylacetone (enol)], on two surfaces. The first is bare Ru(0001), and the second is methylated amorphous SiO₂ (a model of SiOCH), with 2.8 Si–CH₃ and 1.4 OH per nm²", "Selective deposition: Ru(C₆H₆)(chd) [(benzene)(1,3-cyclohexadiene)ruthenium], after each inhibitor, on two surfaces. The first is bare Ru(0001), and the second is methylated amorphous SiO₂ (a model of SiOCH), with 2.8 Si–CH₃ and 1.4 OH per nm²"], "method": "Plane-wave PAW DFT, on periodic slabs. Learned potentials quenched any glass and proposed the poses and paths, and r²SCAN+rVV10 refined the lowest, so it gives the structures, bond lengths and charges. The other functionals' energies are single points on those structures, with hybrids only where the slab has a gap. A lower pose or path may exist, and only a few sorts of first reaction were searched. On a layer those were up to three sorts at what is left of the surface, and one attack on the inhibitor.", "known_errors": "Such calculations failed our test of whether they predict a measured selectivity. A kinetic rule, which we fixed beforehand, turned their energies into a call of growth on one surface, on the other, or with no selectivity. It was right for 22 of 50 published cases (44%), where always saying “no selectivity” is right for 25. Of the 25 selective cases it got 6 and had 3 backwards, and it called 9 of the other 25 selective. Where all the functionals agreed it was right for 19 of 38. On 24 further cases it got 11, as does that same guess. This tests the slabs, the energies and that rule together, and says nothing of any one energy's accuracy. The simpler comparisons of rates that are given here weren't tested themselves, and neither they nor the methods' agreement should be read as a forecast of whether or where a film grows. Each surface is one small, ideal patch, which is taken to stay as it is. A rate is that of the most reactive site that was found, however scarce, so a face with few such sites can seem as reactive as one with many. Steps, grain boundaries, dirt, later reactions, the precursor's decomposition in the gas and the growth of nuclei are left out, so a ratio of first steps' rates isn't a film's selectivity. This method's transition states missed our check against measurements: r²SCAN+rVV10 put 18 of 19, mostly of small molecules on silicon and metals, lower against the gas than experiments do, and was off by 0.38 eV on average (76% of their mean size, or 3.7 decades in a rate at 250 °C), and rev-vdW-DF2 by 0.30 eV (59%). A second check judged r²SCAN+rVV10's mean errors by pass marks that we fixed beforehand. Its measurements are mostly of small molecules, and its desorptions mostly of weakly bound ones, near 200 K. The 55 free-energy barriers to desorption from metals were 22% off, mostly too high, which passes, but is no better than guessing one value for all (rev-vdW-DF2 was 30% off, mostly too low, and misses). Without Au and Ag r²SCAN+rVV10's error is 32%, which would miss. The 31 on bare oxides and graphite were 18% off, which passes (rev-vdW-DF2 was 29% off, and misses). The 20 prefactors of desorption were 1.5 decades off, mostly too high, which only just passes, but is no better than guessing one value for all. The 16 free-energy barriers to a first reaction on metals were 26% off, mostly too low, which misses (rev-vdW-DF2 was 26% off, mostly too low, and misses). The 14 free-energy barriers to a layer's decomposition on metals were 51% off, mostly too high, which misses, and is no better than guessing one value for all (rev-vdW-DF2 was 50% off, and misses). The worst was four times too high, in a perfect layer that left its fragments no free site, and 3 more layers gave no value. The 10 chances that a precursor reacts at a collision were 4.2 decades off, too high in 8, which misses, and is no better than guessing one value for all (rev-vdW-DF2 was 4.0 decades off, too high in 8, and misses). About half of those references are our estimates from the dose that saturates a face, whereas the calculation is for its best site. The 12 chances that H₂ or CH₄ reacts at a collision with a metal were 1.6 decades off, too high in 12, which passes (rev-vdW-DF2 was 1.0 decades off, too high in 10, and passes). The 43 full layers' densities were 27% off, which misses. On metals the outcome was right for 42 of 43 molecules that react on heating, and 18 of 27 that leave whole, which misses. Another 5 of its slowest cases hadn't ended. No rate was checked for a precursor of Mo, Ru or Hf, on a native oxide, or for any precursor on a layer. The SiOCH slab may not be in its lowest form. ", "definitions": "Energies are electronic ones, in eV, with no zero-point term. A binding energy, a top and a reaction energy count from the surface and the molecule apart, and are negative where they lie lower. A reaction's top is its highest saddle, or what stands in for one, and its products may lie higher still. Its barrier is that top above the whole molecule's bound state, as it's given. No barrier was searched between that state and the gas or a path's start, so the desorption barrier is taken as the binding's size. A reaction's values are those of the site where its path was followed, and its product may lie lower at another. A table of the fastest reaction's rates takes each method's own fastest at each temperature. But on a layer each reaction's way in from the gas was followed too, and gives the top where it's the harder step. A layer's loss counts from the intact layer, with any co-reactant apart. It's that of one of the better-held molecules, so a weaker one may go sooner, and the last ones later. A method that has no value for it is given r²SCAN+rVV10's in the fates. Those and the uptakes are a freshly dosed layer's, before any co-reactant. A star marks what is bound to the surface, and ·H a molecule or ligand that has taken up a hydrogen.", "rates": {"about": "Rates are by transition-state theory, from each named method's energies on r²SCAN+rVV10's structures, with a value for each temperature. The spread is the range of the methods' logarithms. rev-vdW-DF2 and optB88-vdW are close kin, so their agreement shows little. Gases are ideal, with their translation, rigid rotation, symmetry number and spin. Calculated vibrations are r²SCAN+rVV10's harmonic ones, of the whole molecule and of the surface's light atoms that it engages. A small imaginary one counts as real, and any under 50 cm⁻¹ is raised to that. Estimated vibrations come from a rule of ours, which turns a gas's rigid motions into soft vibrations and is fitted to calculated ones, so their prefactors are only typical ones. On 919 calculated states, most of them outside that fit, it misses the free energy's thermal part by 12% on average (about 13-fold in a rate at 280 °C), and by far more with bulky ligands, so it's shifted to match a like calculated state where there is one. For a bulky precursor that is bonded or reacting on an insulator's layer, that shift instead comes from fits of ours to how tightly its structure is held, made on about 4,000 calculated states. With each face left out in turn, they miss those states' thermal part by 5% on average (about threefold in a rate at 250 °C). They're less sure in the most crowded states, and at a top that is no saddle. On a conductor's layer the same fits are used, and are less sure, since they were made on insulators. They're corrected there by half of their mean miss on the clean face, for that precursor or else for others. Every site is taken to cover 0.2 nm², to match the calculated one, to ignore its neighbours and to trap each molecule that strikes it while it's empty. Desorption follows from that by detailed balance. “At once” marks a constant over kT/h, about 10¹³ s⁻¹, where this theory fails and no spread is given. A reaction's rate is how fast an unreacted site is converted for good, if that were its only reaction. A product can fall back until its by-product leaves, or until a further step uses it up, which is assumed to take a second. Only the time that a site spends unreacted is counted, so a rate can exceed that step's. A reaction with no barrier, whose product lies below the bound molecule, is taken straight from the gas, with no wait as that molecule, so its rate is an upper limit. A layer's group that leaves as a molecule counts as lost only once it's in the gas. An H atom that splits off an arriving molecule on a metal is assumed not to return. The rate includes the wait for a molecule, so it can't exceed the collisions, and methods that all reach that limit may still differ on the barrier. Tunnelling, other conformers and a weakly bound molecule's free gliding are left out, so the spread isn't the whole error. These are single steps on an ideal face, and not rates of growth.", "celsius": [150, 250, 350], "pressures_Pa": {"precursor": 10, "inhibitor": 100, "co-reactant": 100}}, "surfaces": {"Ru(0001)": {"is": "bare Ru(0001)", "work_function_eV": {"r²SCAN+rVV10": 5.15}}, "SiOCH": {"is": "methylated amorphous SiO₂ (a model of SiOCH), with 2.8 Si–CH₃ and 1.4 OH per nm²", "note": "This is one patch of 1.5 nm² of one glass, whose sites differ from each other and from other patches'. It has strained small rings, and hollows about 5 Å deep. Its methyls are all on top, where a real low-k film also has them inside, and often pores.", "slab's_band_edges_from_the_vacuum_eV": {"r²SCAN+rVV10": {"highest_filled": -7.73, "lowest_empty": -1.43}, "HSE06-D3(BJ)": {"highest_filled": -8.57, "lowest_empty": -1.24}}}}, "precursor_on_the_clean_surfaces": {"Ru(0001)": {"cell": "1.01 nm², 64 atoms before the gas, 3×3 k-points and 510 eV", "doubts": ["Some of these results are doubtful; see the notes after them."], "whole_molecule": {"shortest_distances_Å": {"its Ru to the face's Ru": 2.24, "its C to the face's Ru": 2.18}, "its_most_stretched_bond": "Ru–C, by 113%", "bader_charge_of_the_bound_molecule_e": -0.78, "binding_energy_eV": {"r²SCAN+rVV10": -4.02, "rev-vdW-DF2": -3.43, "optB88-vdW": -3.23, "spread": "0.79 eV (20%)"}, "vibrations": "calculated", "desorption": {"log10_prefactor_per_second_at_250_C": 19.8, "log10_rate_constant_per_second": {"r²SCAN+rVV10": [-29.0, -19.7, -13.3], "rev-vdW-DF2": [-21.9, -13.9, -8.5], "optB88-vdW": [-19.6, -12.0, -6.9], "spread": [9.4, 7.7, 6.4]}}}, "fastest_reaction_by_r²SCAN+rVV10_at_250_C": {"equation": "Ru(C₆H₆)(chd) → C₁₂H₁₃Ru* + H*, by C–H scission", "doubts": ["Its top is the highest structure on the lowest way through all that DFT's search calculated, and may be no true saddle.", "Some of these results are doubtful; see the notes after them."], "sort": "scission of one of its C–H bonds", "lengths_at_its_top_Å": {"C–H, parting": 1.62}, "bader_charge_of_the_gas's_atoms_at_its_end_e": -1.18, "barrier_eV": {"r²SCAN+rVV10": 0.5, "rev-vdW-DF2": 0.48, "optB88-vdW": 0.54, "spread": "0.06 eV (12%)"}, "reaction_energy_eV": {"r²SCAN+rVV10": -4.11, "rev-vdW-DF2": -3.49, "optB88-vdW": -3.22, "spread": "0.89 eV (22%)"}, "vibrations": "calculated", "log10_prefactor_per_second_at_250_C": 13.5, "notes_on_the_results": {"doubts": ["An approximate top stands in for its transition state, so its rate is rough. By r²SCAN+rVV10 at 250 °C its H could return within a second, so its rate holds only if that H is carried off.", "On its path the molecule comes near its periodic image, so the values include that contact."]}}, "log10_rate_of_the_fastest_reaction_per_site_per_second": {"r²SCAN+rVV10": [4.2, 4.2, 4.1], "rev-vdW-DF2": [4.2, 4.2, 4.1], "optB88-vdW": [4.2, 4.2, 4.1], "spread": [0.0, 0.0, 0.0]}, "other_reactions": [{"equation": "Ru(C₆H₆)(chd) → Ru(chd)* + C₆H₆*", "doubts": ["Some of these results are doubtful; see the notes after them."], "r²SCAN+rVV10": {"reaction_energy_eV": -4.12}, "notes_on_the_results": {"doubts": ["At 250 °C its product mostly falls back.", "One of its bonds parts where no saddle was located, so its saddle is that of another stage.", "On its path the molecule comes near its periodic image, so the values include that contact."]}}], "notes_on_the_results": {"doubts": ["The bound molecule comes within 2.1 Å of its periodic image, so its energy includes that contact.", "The bound molecule has a bond far longer than in the gas (Ru–C, by 113%), so it's only loosely called whole. Its binding, and the barriers that count from it, are those of a molecule that has already opened or partly come apart."]}}}, "inhibitor_on_the_clean_surfaces": {"Ru(0001)": {"cell": "1.01 nm², 64 atoms before the gas, 3×3 k-points and 540 eV", "whole_molecule": {"shortest_distances_Å": {"its C to the face's Ru": 2.18, "its O to the face's Ru": 2.11, "its H to the face's Ru": 1.83}, "its_most_stretched_bond": "C–H, by 9%", "bader_charge_of_the_bound_molecule_e": -0.6, "binding_energy_eV": {"r²SCAN+rVV10": -2.17, "rev-vdW-DF2": -1.67, "optB88-vdW": -1.52, "spread": "0.65 eV (30%)"}, "vibrations": "calculated", "desorption": {"log10_prefactor_per_second_at_250_C": 20.0, "log10_rate_constant_per_second": {"r²SCAN+rVV10": [-6.1, -1.1, 2.3], "rev-vdW-DF2": [-0.2, 3.7, 6.3], "optB88-vdW": [1.5, 5.1, 7.5], "spread": [7.6, 6.2, 5.2]}}}, "fastest_reaction_by_r²SCAN+rVV10_at_250_C": {"equation": "Hacac → C₅H₇O₂* + H*, by C–H scission", "doubts": ["Some of these results are doubtful; see the notes after them."], "sort": "scission of one of its C–H bonds", "lengths_at_its_top_Å": {"C–H, parting": 1.39}, "bader_charge_of_the_gas's_atoms_at_its_end_e": -1.01, "barrier_eV": {"r²SCAN+rVV10": 0.03, "rev-vdW-DF2": 0.03, "optB88-vdW": 0.06, "spread": "0.03 eV"}, "reaction_energy_eV": {"r²SCAN+rVV10": -3.0, "rev-vdW-DF2": -2.44, "optB88-vdW": -2.28, "spread": "0.72 eV (24%)"}, "vibrations": "calculated", "notes_on_the_results": {"doubts": ["Its reaction energy is that of a lower form of the product, to which no way was calculated."]}}, "log10_rate_of_the_fastest_reaction_per_site_per_second": {"r²SCAN+rVV10": [5.4, 5.4, 5.3], "rev-vdW-DF2": [5.4, 5.4, 5.3], "optB88-vdW": [5.4, 5.4, 5.3], "spread": [0.0, 0.0, 0.0]}, "other_reactions": [{"equation": "Hacac → acac* + H*, by O–H scission", "doubts": ["Some of these results are doubtful; see the notes after them."], "r²SCAN+rVV10": {"reaction_energy_eV": -2.68}, "notes_on_the_results": {"doubts": ["Its reaction energy is that of a lower form of the product, to which no way was calculated."]}}]}, "SiOCH": {"cell": "1.45 nm², 109 atoms before the gas, 1×1 k-points and 540 eV", "whole_molecule": {"shortest_distances_Å": {"its O to the face's H": 1.67}, "bader_charge_of_the_bound_molecule_e": 0.04, "binding_energy_eV": {"r²SCAN+rVV10": -0.84, "rev-vdW-DF2": -0.79, "optB88-vdW": -1.01, "HSE06-D3(BJ)": -0.89, "ωB97M-V": -0.87, "spread": "0.22 eV (26%)"}, "vibrations": "calculated", "desorption": {"log10_prefactor_per_second_at_250_C": 17.5, "log10_rate_constant_per_second": {"r²SCAN+rVV10": [8.8, 10.5, 11.6], "rev-vdW-DF2": [9.4, 11.0, 12.0], "optB88-vdW": [6.8, 8.9, 10.3], "HSE06-D3(BJ)": [8.2, 10.0, 11.2], "ωB97M-V": [8.5, 10.2, 11.4], "spread": [2.6, 2.1, 1.7]}}}, "fastest_reaction_by_r²SCAN+rVV10_at_250_C": {"equation": "OH* + Hacac → acac* + H₂O", "doubts": ["Its top is the highest structure on the lowest way through all that DFT's search calculated, and may be no true saddle.", "Some of these results are doubtful; see the notes after them."], "sort": "condensation of its O–H with the face's O–H group", "lengths_at_its_top_Å": {"O–H, parting": 2.33, "Si–O, parting": 2.37, "H–O, forming": 0.98, "Si–O, forming": 1.65}, "barrier_eV": {"r²SCAN+rVV10": 1.14, "rev-vdW-DF2": 1.24, "optB88-vdW": 1.19, "HSE06-D3(BJ)": 1.22, "ωB97M-V": 1.07, "spread": "0.17 eV (15%)"}, "reaction_energy_with_the_by_product_in_the_gas_eV": {"r²SCAN+rVV10": 0.31, "rev-vdW-DF2": 0.36, "optB88-vdW": 0.1, "HSE06-D3(BJ)": 0.22, "ωB97M-V": 0.09, "spread": "0.27 eV (87%)"}, "the_same_with_the_product_settled_to_a_lower_form_which_the_rates_do_not_use_eV": {"r²SCAN+rVV10": 0.0, "rev-vdW-DF2": 0.05, "optB88-vdW": -0.13, "HSE06-D3(BJ)": -0.03, "ωB97M-V": -0.12, "spread": "0.18 eV"}, "desorption_barrier_of_the_by_product_eV": {"r²SCAN+rVV10": 0.28, "rev-vdW-DF2": 0.21, "optB88-vdW": 0.26, "HSE06-D3(BJ)": 0.23, "ωB97M-V": 0.26, "spread": "0.07 eV (25%)"}, "vibrations": "calculated", "log10_prefactor_per_second_at_250_C": 11.7, "notes_on_the_results": {"doubts": ["An approximate top stands in for its transition state, so its rate is rough."]}}, "log10_rate_of_the_fastest_reaction_per_site_per_second": {"r²SCAN+rVV10": [-5.6, -4.7, -4.0], "rev-vdW-DF2": [-7.5, -6.2, -5.3], "optB88-vdW": [-4.3, -3.6, -3.1], "HSE06-D3(BJ)": [-6.1, -5.0, -4.3], "ωB97M-V": [-4.4, -3.7, -3.2], "spread": [3.2, 2.6, 2.2]}, "other_reactions": [{"equation": "Hacac → acac* + H*, by O–H scission, opening one of the face's Si–O bonds", "r²SCAN+rVV10": {"reaction_energy_eV": -1.02}, "notes_on_the_results": {"doubts": ["A path with a saddle 0.10 eV lower was passed over, for its poorer product or its other stages."]}}]}}, "inhibitor_layers": {"Ru(0001)": {"form": "a layer of C₅H₇O₂ from Hacac, held by C–Ru and O–Ru bonds (Hacac → C₅H₇O₂* + ½ H₂)", "molecules_in_the_cell": 4, "molecules_per_nm2": 2.5, "height_Å": 4.5, "bonds_to_the_face": {"C–Ru": {"for_each_molecule": 3.0, "mean_Å": 2.25}, "O–Ru": {"for_each_molecule": 1.8, "mean_Å": 2.17}}, "share_of_the_face_hidden_from_above": 0.89, "widest_opening_from_above_Å": 1.5, "widest_opening_with_one_missing_Å": 3.9, "energy_of_adding_the_first_eV": {"r²SCAN+rVV10": -2.35, "rev-vdW-DF2": -1.91, "optB88-vdW": -1.8, "spread": "0.55 eV (23%)"}}, "SiOCH": {"form": "a layer of C₅H₇O₂ from Hacac, held by O–Si bonds, in place of some of the face's OH (Hacac + OH* → C₅H₇O₂* + H₂O)", "doubts": ["Some of these results are doubtful; see the notes after them."], "molecules_in_the_cell": 1, "molecules_per_nm2": 0.7, "height_Å": 2.1, "bonds_to_the_face": {"O–Si": {"for_each_molecule": 2.0, "mean_Å": 1.8}}, "share_of_the_face_hidden_from_above": 0.25, "widest_opening_from_above_Å": 8.6, "face's_protons_left_in_the_cell": {"O–H": 1}, "energy_of_adding_the_first_eV": {"r²SCAN+rVV10": 0.0, "rev-vdW-DF2": 0.04, "optB88-vdW": -0.14, "HSE06-D3(BJ)": -0.03, "ωB97M-V": -0.12, "spread": "0.18 eV"}, "notes_on_the_results": {"doubts": ["By r²SCAN+rVV10 this form wouldn't be taken up in 100 s at 100 Pa and then stay for a second, between 100 and 300 °C, so the layer may not form.", "The layer that we call full hides 25% of the face, not counting the face's own groups, and has an opening 8.6 Å wide. Molecules in another form might fill that."]}}}, "precursor_on_a_full_layer": {"Ru(0001)": {"cell": "1.57 nm², with 156 atoms in the slab and its layer, 2×2 k-points and a cutoff of 540 eV", "whole_molecule": {"shortest_distances_Å": {"its H to an inhibitor's O": 2.27}, "height_of_its_Ru_above_the_undisturbed_layer's_highest_heavy_atom_Å": 0.0, "bader_charge_of_the_bound_molecule_e": 0.0, "binding_energy_eV": {"r²SCAN+rVV10": -0.88, "rev-vdW-DF2": -0.76, "optB88-vdW": -1.02, "spread": "0.26 eV (30%)"}, "vibrations": "estimated", "desorption": {"log10_prefactor_per_second_at_250_C": 17.9, "log10_rate_constant_per_second": {"r²SCAN+rVV10": [8.7, 10.5, 11.7], "rev-vdW-DF2": [10.2, 11.7, 12.7], "optB88-vdW": [7.1, 9.2, 10.5], "spread": [3.1, 2.5, 2.2]}}}, "fastest_reaction_by_r²SCAN+rVV10_at_250_C": {"equation": "Ru(C₆H₆)(chd) → C₁₂H₁₃Ru* + H*, by C–H scission", "doubts": ["Some of these results are doubtful; see the notes after them."], "sort": "scission of one of its C–H bonds", "lengths_at_its_top_Å": {"C–H, parting": 1.53}, "barrier_eV": {"r²SCAN+rVV10": 1.28, "rev-vdW-DF2": 1.2, "optB88-vdW": 1.17, "spread": "0.11 eV (9%)"}, "reaction_energy_eV": {"r²SCAN+rVV10": 0.2, "rev-vdW-DF2": 0.3, "optB88-vdW": -0.05, "spread": "0.35 eV (175%)"}, "vibrations": "estimated", "log10_prefactor_per_second_at_250_C": 11.8, "notes_on_the_results": {"doubts": ["By r²SCAN+rVV10 at 250 °C its H could return within a second, so its rate holds only if that H is carried off.", "Its saddle wasn't followed down to the reactants and the products.", "The search moved inhibitors by up to 4.6 Å across the face, and the energies include that. No barrier to those moves was calculated, so the layer may block more than this shows."]}}, "log10_rate_of_the_fastest_reaction_per_site_per_second": {"r²SCAN+rVV10": [-5.5, -4.9, -4.4], "rev-vdW-DF2": [-6.1, -5.3, -4.8], "optB88-vdW": [-2.6, -2.5, -2.4], "spread": [3.5, 2.8, 2.4]}}, "SiOCH": "It wasn't calculated, since this layer isn't shown to stay at any of these temperatures, by any of the methods."}, "precursor_on_a_layer_with_one_molecule_missing": {"SiOCH": "It wasn't calculated, since this layer isn't shown to stay at any of these temperatures, by any of the methods."}, "comparison": {"about": "These are calculated steps on ideal slabs, and no forecast of whether or where a film grows, even where the methods agree. A rule that we built on such steps called 22 of 50 published cases of selective deposition rightly (44%), where always saying “no selectivity” gets 25. What follows comes from the same states as the rates above. The precursor's uptake is how often an empty site gains it for at least a second. Where the bound molecule stays that long, every collision is assumed to count, less any that a calculated saddle before that state turns back. Otherwise it's the collisions times the chance of its likeliest reaction that leaves its central atom there. It has a range where a product can fall back or carry that atom off, or where the whole molecule, if it ignored its neighbours, would fill most sites but leaves within a second, as the further step that uses that state up takes a second or no time. Where r²SCAN+rVV10 has a by-product leave within that second, its calculated exit is the further step, and gives no range. By our own criterion the inhibitor stays where a lone molecule takes the layer's form within 100 s at 100 Pa, and then can't return to the gas within a second. A form that loses an H to a metal, or an acidic one to a bare metallic nitride's N or a metal's adsorbed O (whose hop to the metal is assumed), stays instead unless it's over 0.2 eV uphill in free energy, with that H adsorbed or gone as H₂ at 0.1 Pa, and always where we lack the H's energy. The layer is then taken to be complete, unless heat removes one of its molecules, or takes one over the top of a scission on a metal (other than a β hydrogen's), within a second, which may only thin it, and the precursor then has no rate. Nor has it where a form that wouldn't last crosses such a top, or loses one of two fragments other than H, sooner than it returns to the gas. Otherwise, where no form stays the surface is taken to be clean, though a few molecules may still break there, and where only another form does, whose layer wasn't calculated, the precursor has no rate. A layer is full by our own cut-off on what a further molecule gains, and a missing molecule's site is as it was before the inhibitor came. Further bonds, cross-links and reactions of a molecule's leftover ligands are left out, and only a few sorts of loss were searched. A form that has given off a by-product is assumed not to return, though on a hydroxylated oxide it might, by taking a neighbouring OH's proton.", "the_inhibitor's_fate": {"Ru(0001)": {"note": "These leave out its decomposition, which has no calculated rate.", "r²SCAN+rVV10": ["stays unless it decomposes", "stays unless it decomposes", "stays unless it decomposes"], "rev-vdW-DF2": ["stays unless it decomposes", "stays unless it decomposes", "stays but may not fill its layer"], "optB88-vdW": ["stays unless it decomposes", "stays unless it decomposes", "stays but may not fill its layer"]}, "SiOCH": {"r²SCAN+rVV10": ["reacts too slowly to stay", "reacts too slowly to stay", "reacts too slowly to stay"], "rev-vdW-DF2": ["reacts too slowly to stay", "reacts too slowly to stay", "reacts too slowly to stay"], "optB88-vdW": ["reacts too slowly to stay", "reacts too slowly to stay", "reacts too slowly to stay"], "HSE06-D3(BJ)": ["reacts too slowly to stay", "reacts too slowly to stay", "reacts too slowly to stay"], "ωB97M-V": ["reacts too slowly to stay", "reacts too slowly to stay", "reacts too slowly to stay"]}}, "log10_of_the_precursor's_uptake_on_Ru(0001)_over_that_on_SiOCH": {"without the inhibitor": {"r²SCAN+rVV10": ["9.9 to 12.4", "9.2 to 13.8", "8.8 to 14.7"], "rev-vdW-DF2": ["11.1 to 14.4", "10.2 to 15.4", "9.6 to 16.1"], "optB88-vdW": ["7.2 to 10.0", "7.1 to 11.8", "6.9 to 13.1"], "spread": [4.4, 3.6, 3.0]}}, "at_250_C": {"the inhibitor": "By r²SCAN+rVV10, on Ru(0001) the inhibitor stays unless it decomposes, and on SiOCH it reacts too slowly to stay. On Ru(0001) no rate is given for the layer's loss by heat or H₂. On SiOCH the inhibitor would react in about 10^4.7 s, so a longer dose or a slightly lower barrier would leave some of it. On SiOCH the inhibitor's own barrier is rough, as its top is no saddle. The film's own surface is like Ru(0001), so in this model further doses of the inhibitor would fare on the film as they do there.", "without the inhibitor": "By r²SCAN+rVV10, on Ru(0001) the precursor binds by 4.0 eV and stays, and is assumed to be taken up at every collision, which is an upper limit, as any barrier on its way in is left out. On Ru(0001) its bound state already has a bond far longer than in the gas, and so is partly reacted. On SiOCH the precursor is taken up by reacting (O–H* + Ru(C₆H₆)(chd) → O–Ru(C₆H₆)(chd·H)*), at about 10^-10 s⁻¹, or at about 10^-5 s⁻¹ if that product, which can fall back, is used up at once. On SiOCH that reaction may have an easier way than the one that is given, so the rate may be too low. Its calculated uptake is at least tenfold faster on Ru(0001) by all 3 methods."}}, "run_times": {"about": "Measured hours of all the calculations that this pair draws on, most of which other records share. A card is a GPU.", "programs": ["dft", "dft", "PET-MAD-S 1.6.0", "dft-python", "simple-dftd3 1.7"], "r²SCAN+rVV10": {"core_hours": 1975.14, "card_hours": 0.68}, "rev-vdW-DF2": {"core_hours": 200.67}, "optB88-vdW": {"core_hours": 203.98}, "HSE06-D3(BJ)": {"core_hours": 6.34, "card_hours": 0.12}, "ωB97M-V": {"core_hours": 21.78, "card_hours": 0.29}, "searches, and other runs": {"core_hours": 660.2, "card_hours": 0.32}}}